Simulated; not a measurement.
{"property": "binding energies and charge levels of a defect pair", "host": "monoclinic ZrO₂", "formula": "ZrO2", "space_group": "P2_1/c", "defect": "Ca on a site of Zr next to Nb on a site of Zr", "symbol": "Ca_Zr–Nb_Zr", "method": "The defects' values and the gaps are calculated by DFT, and not measured. The main ones are the hybrid HSE06's, with PBE0's and r²SCAN's beside them where those were obtained. The program is the DFT code, a plane-wave PAW code, at 420 eV, with one mean-value k-point in each supercell. In every functional the cell is held at r²SCAN's lattice, and the host's sites and the distances between them are r²SCAN's. At each charge r²SCAN relaxed many starts in the small cell (sites, bonds made or broken, spins and random moves), and the best of those in the main cell. HSE06 then relaxed the best few at the charges that might be stable, with further starts where a carrier might settle on one atom. PBE0, whose gap is wider, relaxed HSE06's lowest states again. Charged cells have Kumagai and Oba's correction (Phys. Rev. B 89, 195205), by our own code, with the static permittivity. Band edges are the perfect crystal's in the same functional, a hybrid's from a coarse mesh plus r²SCAN's change to a fine one, and they aren't shifted to the measured gap. As a check of the size, r²SCAN's lowest structures were relaxed again in the large cell. There is no spin–orbit coupling, dispersion term or vibrational energy. Each run's spin is collinear and fixed. Open shells with no net spin were tried only on dangling bonds in a covalent crystal, or where some moments had turned over by themselves. Holes on separate anions were mostly tried only with parallel spins, so their net spin is undecided.", "known_error": "Against 60 measured levels of pairs, most of them in Si and none a deep one in an oxide, this method's HSE06 missed by 0.09 eV on average and by at most 0.42, so close levels or spins may be in the wrong order, and 14 of the 60 came out metastable or at or beyond a band's edge. Against 18 measured binding energies HSE06 missed by 0.21 eV on average and by at most 0.74, nearly always binding too strongly. Other functionals' values weren't checked against measurements. Levels in wide-gap oxides and nitrides are probably less sure, since they move with the share of exact exchange. The large cell moved about 95% of r²SCAN's levels and bindings by 0.09 eV or less, though it tends to move a layered host's further. Searching 61 defects again, with three times the random moves, found a lower state in HSE06 for 5 of them, by 0.2 to 0.5 eV, and at 7 of 183 stable charges.", "definitions": "The two parts are nearest neighbours of their kinds of site, and an interstitial lies beside its partner or on an atom beside it. A binding energy is the separate parts' energy less the pair's, so it's positive where they attract. At a fixed charge the parts share it in the cheapest way that their counted states allow, which may leave a hole (h⁺) or an electron (e⁻) to the crystal. At a given Fermi level each has its own stable charge, and electrons come and go at that level. A neutral defect is the lowest of its neutral state and its charged ones with their carriers given to the crystal, at the band's edge or self-trapped. Each charge has the lowest sites, shape and spin that were found for it, so a level may join states on unlike sites. Levels are thermodynamic. Stable charges, structures and unlabelled values are HSE06's. A level at or just beyond an edge is of a localised state, and may lie inside the real gap, above all where HSE06's is too narrow. Another functional's values are for the same charges, from its own valence band, and may lie outside its own gap. They're left out where no such state was obtained in it, or its lowest isn't counted. A state isn't counted if a carrier has over 30% of its weight spread on the far half of the atoms, so shallow, hydrogen-like levels are missing, and such a donor or acceptor shows as charged across the gap. Nor is one in which the host breaks down at an extreme charge, by joining its anions with more holes than the parts bring or by further atoms leaving their sites, though most that have a milder charge's shape do count, as do most pairs with v_O at +2. Such states weren't searched in full. A state's energy is its cell's less the perfect cell's, with its electrons exchanged at the valence band's top and no reservoir for its atoms. Its nearest atoms are in Å from its middle. An atom's moment is the spin in its share of the cell, which can be a neighbour's dangling bond's. A small v is a vacancy.", "notes_with_values_in_HSE06_unless_they_name_another_method": ["Some of these results are doubtful; see the notes after them."], "band_gap_eV": {"HSE06": 5.21, "PBE0": 5.97, "r2SCAN": 4.16}, "binding_energies": {"at_fixed_charge": [{"reaction": "Ca_Zr(0) + Nb_Zr(+1) → Ca_Zr–Nb_Zr(+1)", "binding_eV": {"HSE06": 0.2, "PBE0": 0.19, "r2SCAN": 0.19, "r2SCAN_in_the_large_cell": 0.18}}, {"reaction": "Ca_Zr(-2) + Nb_Zr(+1) → Ca_Zr–Nb_Zr(-1)", "binding_eV": {"HSE06": 0.56, "PBE0": 0.55, "r2SCAN": 0.54, "r2SCAN_in_the_large_cell": 0.54}}, {"reaction": "Ca_Zr(-2) + Nb_Zr(0) → Ca_Zr–Nb_Zr(-2)", "binding_eV": {"HSE06": 0.12, "PBE0": 0.12, "r2SCAN": 0.14, "r2SCAN_in_the_large_cell": 0.14}}, {"reaction": "Ca_Zr(-2) + Nb_Zr(-1) → Ca_Zr–Nb_Zr(-3)", "binding_eV": {"HSE06": -0.29, "PBE0": -0.29, "r2SCAN": -0.25, "r2SCAN_in_the_large_cell": -0.27}}], "by_fermi_level_in_HSE06": [{"fermi_level": "the host's own trapped hole's", "reaction": "Ca_Zr(0) + Nb_Zr(+1) → Ca_Zr–Nb_Zr(+1)", "doubt": "Undecided, since in HSE06 it would move by -1.4 eV with the rearranged states that aren't counted.", "binding_eV": {"HSE06": 0.2}}, {"fermi_level": "mid-gap", "reaction": "Ca_Zr(-2) + Nb_Zr(+1) → Ca_Zr–Nb_Zr(-1)", "binding_eV": {"HSE06": 0.56}}, {"fermi_level": "the conduction band's bottom", "reaction": "Ca_Zr(-2) + Nb_Zr(-1) → Ca_Zr–Nb_Zr(-3)", "binding_eV": {"HSE06": -0.29}}], "between_neutral_defects_in_HSE06": {"binding_eV": {"HSE06": 2.56}, "with_their_carriers_in_the_crystal": []}, "further_apart_in_r2SCAN": {"charge": -1, "about": "Some pairings beyond nearest neighbours, on the nearest pair's kinds of site, each relaxed once at its spin, with no search. A negative energy means that it's bound more strongly.", "pairings": [{"sites_apart_Å": 4.56, "energy_above_the_nearest_pair_eV": {"r2SCAN": 0.26}}]}}, "stable_charges_in_HSE06": [1, -1, -2, -3], "charge_transition_levels": [{"transition": "(+1/-1)", "above_valence_band_eV": {"HSE06": 1.08, "PBE0": 1.46, "r2SCAN": 0.31, "r2SCAN_in_the_large_cell": 0.32}, "below_conduction_band_in_HSE06_eV": 4.13}, {"transition": "(-1/-2)", "above_valence_band_eV": {"HSE06": 4.23, "PBE0": 4.61, "r2SCAN": 3.62, "r2SCAN_in_the_large_cell": 3.62}, "below_conduction_band_in_HSE06_eV": 0.98}, {"transition": "(-2/-3)", "above_valence_band_eV": {"HSE06": 4.84, "PBE0": 5.23, "r2SCAN": 4.11, "r2SCAN_in_the_large_cell": 4.13}, "below_conduction_band_in_HSE06_eV": 0.37}], "levels_of_metastable_charges_between": [{"transition": "(+1/0)", "above_valence_band_eV": {"HSE06": 1.43, "r2SCAN": 0.54}, "below_conduction_band_in_HSE06_eV": 3.78}, {"transition": "(0/-1)", "above_valence_band_eV": {"HSE06": 0.73, "r2SCAN": 0.09}, "below_conduction_band_in_HSE06_eV": 4.48}], "parts_alone": {"Ca_Zr": {"stable_charges_in_HSE06": [0, -2], "charge_transition_levels": [{"transition": "(0/-2)", "above_valence_band_eV": {"HSE06": 1.26, "PBE0": 1.64, "r2SCAN": 0.49, "r2SCAN_in_the_large_cell": 0.5}, "below_conduction_band_in_HSE06_eV": 3.95}], "levels_of_metastable_charges_between": [{"transition": "(0/-1)", "above_valence_band_eV": {"HSE06": 1.67, "PBE0": 2.05, "r2SCAN": 0.75, "r2SCAN_in_the_large_cell": 0.77}, "below_conduction_band_in_HSE06_eV": 3.54}, {"transition": "(-1/-2)", "above_valence_band_eV": {"HSE06": 0.85, "PBE0": 1.23, "r2SCAN": 0.23, "r2SCAN_in_the_large_cell": 0.24}, "below_conduction_band_in_HSE06_eV": 4.36}]}, "Nb_Zr": {"stable_charges_in_HSE06": [1, 0, -1], "charge_transition_levels": [{"transition": "(+1/0)", "above_valence_band_eV": {"HSE06": 3.79, "PBE0": 4.17, "r2SCAN": 3.23, "r2SCAN_in_the_large_cell": 3.22}, "below_conduction_band_in_HSE06_eV": 1.42}, {"transition": "(0/-1)", "above_valence_band_eV": {"HSE06": 4.43, "PBE0": 4.82, "r2SCAN": 3.72, "r2SCAN_in_the_large_cell": 3.72}, "below_conduction_band_in_HSE06_eV": 0.77}]}}, "states": [{"method": "HSE06", "charge": 1, "stable_for_fermi_levels_eV": [0.0, 1.08], "net_spin_μB": 0, "structure": "One Ca lies on a 7-fold site of Zr, with 7 O at 2.21 to 2.48 Å. One O lies between the sites, with 1 O at 1.44 Å, 2 Zr at 2.16 to 2.38 Å and 1 Ca at 2.48 Å. One Nb lies on a 7-fold site of Zr, with 6 O at 1.83 to 2.20 Å. A 3-fold site of O is empty, 2.02 Å from the Ca, 1.53 Å from the O and 2.35 Å from the Nb.", "energy_eV": {"HSE06": 2006.02}, "of_which_Kumagai_Oba_correction_eV": 0.005, "nearest_atoms": ["Ca -1.56 0.55 -0.42", "O 0.44 -0.37 -1.56", "Nb 0.96 0.28 2.03", "O 0.51 -1.29 -2.67", "O -0.57 1.19 1.61", "O 1.58 1.63 3.28", "O -0.21 -1.24 2.47", "O 2.10 -0.87 0.84", "O 2.03 -0.82 3.51", "Zr 1.43 -2.16 -0.83", "O 1.96 1.71 0.68", "O -0.37 2.29 -1.09", "O -2.36 -0.99 -1.86", "O -3.15 1.81 0.75", "O -2.78 1.74 -2.06", "O -2.74 -1.01 0.91", "Zr 1.80 0.29 -3.39", "O 2.95 -0.90 -1.76", "O 0.07 1.33 -3.72", "O -0.41 -3.00 -1.03", "O 2.48 1.72 -1.98"], "next_state_found": {"method": "HSE06", "higher_by_eV": {"HSE06": 0.05}, "net_spin_μB": 0, "structure": "One Ca lies on a 7-fold site of Zr, with 7 O at 2.21 to 2.37 Å. One O lies between the sites, with 1 O at 1.44 Å, 2 Zr at 2.29 to 2.45 Å and 1 Ca at 2.31 Å. One Nb lies on a 7-fold site of Zr, with 6 O at 1.89 to 2.23 Å. A 3-fold site of O is empty, 2.18 Å from the Ca, 1.42 Å from the O and 2.34 Å from the Nb."}}, {"method": "HSE06", "charge": 0, "stable_for_fermi_levels_eV": null, "net_spin_μB": 1, "structure": "One Ca lies on a 7-fold site of Zr, with 7 O at 2.28 to 2.38 Å. One Nb lies on a 7-fold site of Zr, with 7 O at 1.84 to 2.31 Å. Those two atoms are 3.96 Å apart. Its largest moments, in μB, are 0.60 on O and 0.37 on O.", "energy_eV": {"HSE06": 2007.448}, "of_which_Kumagai_Oba_correction_eV": 0}, {"method": "HSE06", "charge": -1, "stable_for_fermi_levels_eV": [1.08, 4.23], "net_spin_μB": 0, "structure": "One Ca lies on a 7-fold site of Zr, with 7 O at 2.20 to 2.38 Å. One Nb lies on a 7-fold site of Zr, with 7 O at 1.84 to 2.29 Å. Those two atoms are 3.97 Å apart.", "energy_eV": {"HSE06": 2008.176}, "of_which_Kumagai_Oba_correction_eV": 0.143, "nearest_atoms": ["Ca 1.44 1.35 -0.22", "Nb -1.44 -1.35 0.22", "O 0.08 -0.35 0.51", "O -0.35 -2.79 -0.47", "O -2.14 0.08 -1.12", "O -0.76 -1.99 2.09", "O -2.99 -2.41 1.14", "O -0.43 2.46 -0.58", "O -2.59 -2.37 -1.43", "O -2.56 0.22 1.44", "O 2.20 2.89 1.29", "O 0.63 0.59 -2.25", "O 3.12 0.10 -1.30", "O 2.65 2.95 -1.49", "O 2.58 0.17 1.51"], "next_state_found": {"method": "HSE06", "higher_by_eV": {"HSE06": 0.07}, "net_spin_μB": 0, "structure": "One Ca lies on a 7-fold site of Zr, with 7 O at 2.20 to 2.46 Å. One Nb lies on a 7-fold site of Zr, with 7 O at 1.92 to 2.32 Å. Those two atoms are 3.43 Å apart."}}, {"method": "HSE06", "charge": -2, "stable_for_fermi_levels_eV": [4.23, 4.84], "net_spin_μB": 1, "structure": "One Nb lies on a 7-fold site of Zr, with 7 O at 1.96 to 2.29 Å. One Ca lies on a 7-fold site of Zr, with 7 O at 2.22 to 2.43 Å. Those two atoms are 3.30 Å apart. Its largest moments, in μB, are 0.74 on Nb.", "energy_eV": {"HSE06": 2012.401}, "of_which_Kumagai_Oba_correction_eV": 0.444, "nearest_atoms": ["Nb 1.23 -0.21 1.08", "Ca -1.23 0.21 -1.08", "O 0.70 -0.82 -0.70", "O -0.40 0.95 0.98", "O 0.05 -1.67 1.85", "O 1.91 1.31 2.52", "O -0.02 1.90 -1.86", "O 2.35 -1.21 2.73", "O 2.95 -1.32 0.13", "O 2.36 1.39 -0.11", "O -2.00 -1.33 -2.60", "O -2.91 1.45 -0.01", "O -2.45 -1.40 0.18", "O -2.45 1.38 -2.82"], "next_state_found": {"method": "HSE06", "higher_by_eV": {"HSE06": 0.1}, "net_spin_μB": 1, "structure": "One Ca lies on a 7-fold site of Zr, with 7 O at 2.21 to 2.44 Å. One Nb lies on a 7-fold site of Zr, with 7 O at 2.02 to 2.31 Å. Those two atoms are 3.56 Å apart. Its largest moments, in μB, are 0.75 on Nb."}}, {"method": "HSE06", "charge": -3, "stable_for_fermi_levels_eV": [4.84, 5.21], "net_spin_μB": 2, "structure": "One Nb lies on a 7-fold site of Zr, with 7 O at 2.05 to 2.28 Å. One Ca lies on a 7-fold site of Zr, with 7 O at 2.20 to 2.45 Å. Those two atoms are 3.33 Å apart. Its largest moments, in μB, are 1.41 on Nb.", "energy_eV": {"HSE06": 2017.24}, "of_which_Kumagai_Oba_correction_eV": 0.897, "nearest_atoms": ["Nb 1.26 -0.19 1.07", "Ca -1.26 0.19 -1.07", "O 0.61 -0.93 -0.73", "O -0.46 0.97 0.96", "O -0.01 -1.74 1.86", "O -0.05 1.88 -1.88", "O 1.89 1.36 2.58", "O 2.96 -1.34 0.09", "O 2.35 1.41 -0.12", "O 2.38 -1.25 2.75", "O -2.04 -1.34 -2.61", "O -2.97 1.43 -0.02", "O -2.50 -1.41 0.17", "O -2.49 1.37 -2.83"], "next_state_found": {"method": "HSE06", "higher_by_eV": {"HSE06": 0.02}, "net_spin_μB": 2, "structure": "One Nb lies on a 7-fold site of Zr, with 7 O at 2.12 to 2.26 Å. One Ca lies on a 7-fold site of Zr, with 7 O at 2.21 to 2.42 Å. Those two atoms are 4.00 Å apart. Its largest moments, in μB, are 1.45 on Nb."}}, {"method": "HSE06", "charge": -5, "stable_for_fermi_levels_eV": null, "net_spin_μB": 0, "structure": "One Ca lies on a 7-fold site of Zr, with 7 O at 2.20 to 2.51 Å. One Nb lies on a 7-fold site of Zr, with 7 O at 2.08 to 2.31 Å. Those two atoms are 3.43 Å apart.", "energy_eV": {"HSE06": 2028.949}, "of_which_Kumagai_Oba_correction_eV": 2.1}], "search": {"charges_tried": [-5, -4, -3, -2, -1, 0, 1, 2], "r2SCAN_relaxations_in_the_small_cell": 427, "r2SCAN_relaxations_in_the_main_cell": 43, "HSE06_relaxations": 37}, "host_crystal": {"lattice": "relaxed in r²SCAN", "primitive_cell_Å": ["5.1540 0.0000 -0.0098", "0.0000 5.2256 0.0000", "-0.8618 0.0000 5.2606"], "atoms_Å": ["Zr 0.9036 0.2201 1.5249", "Zr 3.3885 5.0055 3.7259", "Zr 3.8195 2.8328 1.0956", "Zr 0.4727 2.3927 4.1552", "O -0.1904 3.8812 2.7459", "O 4.4826 1.3444 2.5049", "O 4.0516 1.2684 5.1352", "O 0.2405 3.9572 0.1156", "O 1.6574 0.8734 3.4432", "O 2.6348 4.3522 1.8076", "O 2.2039 3.4861 4.4379", "O 2.0883 1.7394 0.8129"], "static_permittivity_in_r2SCAN_xx_yy_zz": [22.5, 21.0, 16.8], "supercells": {"small": {"atoms": 72, "nearest_image_Å": 9.6}, "main": {"atoms": 144, "nearest_image_Å": 12.5, "matrix": [[-1, -2, -1], [1, -2, 1], [-2, 1, 1]], "k_point": [0.23, -0.23, 0.208]}, "large": {"atoms": 288, "nearest_image_Å": 16}}}, "notes_on_the_results": {"notes_with_values_in_HSE06_unless_they_name_another_method": ["Ca_Zr–Nb_Zr(+1) has more of the host's atoms off their sites than at -1, so its further carriers may be held by the rearranged host as much as by the defect.", "Ca_Zr–Nb_Zr(+2) has a state in which atoms of the host have joined or left their sites to take the further holes, which isn't counted. It would lie under the less positive charges for a Fermi level below 0.64 eV.", "Ca_Zr(0) has more of the host's atoms off their sites than at -2, so its further carriers may be held by the rearranged host as much as by the defect.", "Ca_Zr(+1) has a state in which atoms of the host have joined or left their sites to take the further holes, which isn't counted. It would lie under the less positive charges for a Fermi level below 0.85 eV.", "Ca_Zr(+2) has a state in which atoms of the host have joined or left their sites to take the further holes, which isn't counted. It would lie under the less positive charges for a Fermi level below 0.83 eV.", "Nb_Zr(+3) has a state in which atoms of the host have joined or left their sites to take the further holes, which isn't counted. It would lie under the less positive charges for a Fermi level below 0.44 eV.", "In HSE06 the host traps a hole by itself, 0.17 eV from the band's edge, so a further one that a defect holds no more than 0.05 eV deeper isn't counted."]}, "run_times": ["search of many r²SCAN relaxations, four at a time, in the small cell, 12 runs (72 atoms): 349 to 1,717 s each on 16 vCPUs (AMD EPYC).", "r²SCAN relaxation, in the main cell, 45 runs: 39 to 273 s each on 8 vCPUs (AMD EPYC, Intel Xeon).", "HSE06 band edges, in the primitive cell (12 atoms): 15 s on 32 vCPUs (AMD EPYC).", "r²SCAN band edges, in the primitive cell, 2 runs (12 atoms): 4 to 33 s each on 32 vCPUs (AMD EPYC).", "HSE06 relaxation, in the main cell, 38 runs: 6 to 31 s each on one H100.", "HSE06 relaxation, in the main cell, which ended unfinished: 42 s on one H100.", "r²SCAN relaxation, in the large cell, 5 runs: 4 to 10 s each on one H100.", "PBE0 relaxation, in the main cell, 5 runs: 6 to 12 s each on one H100.", "PBE0 band edges, in the primitive cell (12 atoms): 13 s on 32 vCPUs (AMD EPYC)."]}